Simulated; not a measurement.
{"formula": "MnRhAs", "space_group": "P-62m", "property": "surface energy and work function", "of": {"face": "(1 1 -2 1)", "terminations": ["2 As, with 2 Mn at 0.22 Å beneath it as cut", "RhAs, with Mn at 0.43 Å beneath it as cut"]}, "method": {"name": "r²SCAN on a slab", "program": "dft", "known_error": "In our r²SCAN tests on four faces of Fe and Ni, work functions were 0.25 to 1.0 eV too low, and Fe's mean surface energy matched measurement; other magnets' are untested."}, "notes": ["The slab was started in the crystal's magnetic order, and no other was tried at the face.", "The surface stress is rough: in our test on one face of a metal, it went from 0.8 to 1.9 N/m with the mesh and the thickness.", "The moments are sizes, for each element's outermost atoms, however deep those lie. Each is within a sphere whose radius is about 0.4 of its atom's shortest bond, so a change in that bond at the face changes the value by that alone.", "The cut breaks 16.3 Mn–Rh (2.86 to 2.98 Å), 12.7 Mn–As (2.66 to 2.70 Å), 9.0 Rh–As (2.46 to 2.48 Å) and 3.6 Rh–Rh (2.84 Å) bonds per nm², for the two new faces together.", "The slab's two sides differ, so its energy and stress are their means, and any pair of numbers is in the order of the terminations.", "The slab is bare and stoichiometric. A learned potential (PET-OMat) chose its cut and starting positions, from which r²SCAN relaxed it, with its middle held. A reconstruction may have been missed, and no other thickness was tried.", "The remaining notes are on the crystal's structure and ground state.", "r²SCAN can give a metal moments that are too large, or that the real one lacks, and can choose the wrong order.", "r²SCAN's large moments on Mn made several metals' volumes over 5% too large in our tests."], "values": {"mean_surface_energy_J_per_m2": 1.05, "work_function_eV": [4.49, 4.58], "mean_tensile_surface_stress_averaged_over_directions_N_per_m": 1.9, "outer_atoms_move_out_from_slab_middle_A": [{"As": 0.03}, {"Rh": -0.46, "As": 0.2}], "moment_within_spheres_of_topmost_atoms_μB": [{"Mn": 3.99}, {"Mn": 4.14}], "their_moment_within_spheres_in_the_crystal_μB": [{"Mn": 3.94}, {"Mn": 3.94}]}, "structure": {"cell": {"a": 6.473, "c": 3.723}, "sites": [["Mn", "3f", 0.4104, 0, 0], ["Rh", "3g", 0.7466, 0, 0.5], ["As", "1a", 0, 0, 0], ["As", "2d", "1/3", "2/3", 0.5]], "relaxed_in": "r²SCAN", "starting_structure": "a measured one from the Crystallography Open Database", "slab": {"atoms": 90, "thickness_A": 12.2, "surface_cell": {"a": 9.87, "b": 11.21, "gamma": 90.0}}}, "ground_state": {"method": "r²SCAN", "program": "dft", "energy_above_hull_meV_per_atom": 0, "magnetic_order": "antiferromagnetic"}, "run_times": {"this_property": ["The learned potential PET-OMat, first guess at the structure, which DFT may not use (18 atoms): 10 s on 4 vCPUs (AMD EPYC).", "The learned potential PET-OMat, screening and relaxations of candidate slabs, 3 runs (at most 96 atoms): from 34 s (1 face) to 4.5 min (7 faces) on 16 vCPUs, summing to 8.0 min.", "r²SCAN relaxation in a fixed cell, 3 runs (spin-polarised, cell with vacuum): from 76 s (36 atoms, 36 k-points, 5 steps) to 15 min (90 atoms, 16 k-points, 6 steps) on 16 vCPUs (AMD EPYC), summing to 18 min.", "r²SCAN single point, 6 runs (spin-polarised): from 55 s (18 atoms, 9×9×9 k-mesh) to 8.0 min (90 atoms, 30 k-points, cell with vacuum) on 16 vCPUs (AMD EPYC), summing to 21 min.", "Together these used 13 vCPU-hours.", "These runs were for 3 cuts of its faces together."]}}